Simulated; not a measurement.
{"formula": "Ba2BiO4", "space_group": "P1", "property": "doping limits", "method": {"name": "r²SCAN supercells of the charged native defects, at one k-point, corrected for their size, and set against HSE06's band edges", "program": "VASP 6.6.1, with our DFT code for the band edges and the permittivity, and pydefect 0.10.1 for the correction", "known_error": "Where two crystals' limits differed by 0.75 eV or more, the one with the lower value had reached the higher measured carrier density in 26 of 26 p-type pairs, mostly against three oxides, and 36 of 47 n-type ones, and in wide gaps the limits can be too hopeful by 0.7 eV or more."}, "notes": ["A limit is the Fermi level at which the first of these native defects costs nothing, and says nothing of whether a dopant dissolves or is shallow."], "caution": "The crystal's structure or ground state is in some doubt; see the notes after the results.", "structure": {"cell": {"a": 6.223, "b": 6.202, "c": 14.113, "alpha": 102.58, "beta": 102.72, "gamma": 90.15}, "sites": [["Ba", "1a", 0, 0, 0], ["Ba", "1a", 0.0765, 0.5949, 0.2049], ["Ba", "1a", 0.2571, 0.7192, 0.4988], ["Ba", "1a", 0.3608, 0.33, 0.7046], ["Ba", "1a", 0.4715, 0.4784, 0.9981], ["Ba", "1a", 0.6008, 0.0655, 0.2035], ["Ba", "1a", 0.7262, 0.2461, 0.4979], ["Ba", "1a", 0.8286, 0.8477, 0.7054], ["Bi", "1a", 0.1631, 0.1576, 0.3516], ["Bi", "1a", 0.413, 0.9102, 0.8515], ["Bi", "1a", 0.6667, 0.6575, 0.3515], ["Bi", "1a", 0.916, 0.408, 0.8518], ["O", "1a", 0.0535, 0.4441, 0.023], ["O", "1a", 0.0491, 0.0437, 0.1922], ["O", "1a", 0.1678, 0.1463, 0.8376], ["O", "1a", 0.1688, 0.6629, 0.84], ["O", "1a", 0.2688, 0.275, 0.5112], ["O", "1a", 0.3658, 0.8406, 0.6916], ["O", "1a", 0.3941, 0.3863, 0.3307], ["O", "1a", 0.4061, 0.9184, 0.3534], ["O", "1a", 0.4531, -0.003, 0.0111], ["O", "1a", 0.63, 0.6256, 0.1806], ["O", "1a", 0.6601, 0.1586, 0.8648], ["O", "1a", 0.6593, 0.6765, 0.8617], ["O", "1a", 0.7124, 0.6956, 0.5205], ["O", "1a", 0.7844, 0.2838, 0.683], ["O", "1a", 0.9218, 0.398, 0.3492], ["O", "1a", 0.9362, 0.9281, 0.3752]], "relaxed_in": "r²SCAN", "starting_structure": "a guess, made by putting other elements into another crystal's structure, and relaxing or resizing it with learned potentials"}, "values": {"host_band_gap_eV": 0.66, "p_type_limit_above_valence_band_eV": -0.48, "n_type_limit_below_conduction_band_eV": 0.04, "growth_for_these_limits": "the best for each doping"}, "ground_state": {"method": "r²SCAN", "program": "our DFT code", "energy_above_hull_meV_per_atom": 0, "magnetic_order": "none"}, "notes_on_the_results": {"notes": ["The limits are from vacancies of Ba, Bi and O; interstitial Ba, Bi and O; the antisites Ba on Bi, Ba on O, Bi on Ba, Bi on O, O on Ba and O on Bi. Of the sites of Ba, Bi and O, only three each were calculated. Net charges are in brackets, with any spin. The elements' usual charges are no guide here, so each is taken with its electrons paired at growing charges of both signs, up to one that is too great for it, and beyond 4 only as far as its ions' full charges lead. One that involves only Ba keeps its usual charge, though. Unpaired electrons are tried where one of those states has a level for them. A listed state needn't be the defect's stable one anywhere in the gap, and at a high charge may include carriers that the host traps beside it. A defect that rebuilds its bonds in a way that wasn't calculated may cost less, which would make a limit too hopeful. The supercell has 112 atoms, and its images lie 12.4 Å apart. There, at one mean-value k-point, away from Γ, VASP relaxed 217 defect structures with PBEsol, and then, with r²SCAN, each defect's best at each charge that it held. A relaxation stops, often at its first step in the second functional, once it is predicted to gain under 4 meV more in the first or 8 meV in the second, and that gain is counted. One that runs out of steps may have up to 50 meV left. The size correction (after Kumagai and Oba) uses a static permittivity of 20 to 31 by axis.", "Aligned by the mean electrostatic potential, HSE06's valence-band top lies 0.31 eV below r²SCAN's, and its conduction-band bottom 0.11 eV above r²SCAN's, whose gap is 0.25 eV with the supercell's settings. These values leave out spin–orbit coupling, which narrows the ground state's gap by 0.06 eV. The chemical potentials are bounded by the crystal's competing phases, calculated in our DFT code with r²SCAN at 0 K, and by O₂ at 1000 K and 1 bar, with free energies from CODATA and the NIST-JANAF tables. Any lower form of its own formula is ignored.", "p-type limit: −0.48 eV, counted from the valence-band top into the gap, and so inside the band. Only with the Fermi level there would the O vacancy (2+) cost nothing. This is in the growth that favours p-type doping most, with chemical potentials, counted from the elements at 0 K, of −4.42 eV for Ba, −2.39 eV for Bi and −1.10 eV for O, in equilibrium with O₂ gas at 1000 K and 1 bar and solid BaO from the Materials Project.", "In that growth, with the Fermi level at the valence-band top, the formation energies, in the order in which the donors would pin it, are 0.97 eV for the O vacancy (2+), 0.67 eV for Bi on Ba (+), 3.34 eV for interstitial Bi (3+), 4.70 eV for Ba on O (4+), 4.21 eV for Bi on O (3+), 3.03 eV for interstitial Ba (2+), 3.68 eV for interstitial Bi (2+, spin 1/2), 4.36 eV for Ba on O (2+), 4.08 eV for interstitial Bi (+) and 5.31 eV for Bi on O (+). Where a defect costs more at a greater charge, by these energies it never takes that charge with the Fermi level in the gap. Around the O vacancy (2+), its nearest Bi (at first 2.34 Å away) moves about 0.05 Å inwards, and its 3 nearest Ba (at first 2.51 to 2.74 Å away) move by 0.1 to 0.4 Å outwards.", "n-type limit: 0.04 eV, counted from the conduction-band bottom into the gap. With the Fermi level there, the Bi vacancy (5−) costs nothing. By HSE06's edges that is too near the edge to tell whether n-type doping is hindered. This is in the growth that favours n-type doping most, with chemical potentials, counted from the elements at 0 K, of −4.22 eV for Ba, −2.00 eV for Bi and −1.30 eV for O, in equilibrium with solid BaO from the Materials Project and solid Ba₃Bi₂O₆ (structure by analogy). The limit depends on how stable solid Ba₃Bi₂O₆ really is, for which only a predicted structure was used.", "In that growth, with the Fermi level at the conduction-band bottom, the formation energies, in the order in which the acceptors would pin it, are −0.18 eV for the Bi vacancy (5−), −0.03 eV for the Bi vacancy (3−), 0.15 eV for Ba on Bi (3−), 0.35 eV for interstitial O (4−), 0.65 eV for O on Bi (7−), 0.48 eV for the O vacancy (4−), 0.62 eV for O on Bi (5−), 0.26 eV for interstitial O (2−), 1.24 eV for O on Bi (8−, spin 1/2), 0.32 eV for the Ba vacancy (2−), 0.63 eV for O on Bi (3−), 0.79 eV for Bi on Ba (3−), 0.32 eV for Ba on Bi (−), 0.75 eV for the O vacancy (2−), 1.88 eV for O on Ba (4−), 1.92 eV for O on Ba (2−), 1.04 eV for Bi on Ba (−), 5.05 eV for Ba on O (4−), 6.72 eV for Bi on O (4−, spin 1/2), 4.41 eV for Ba on O (2−), 6.84 eV for Bi on O (3−), 3.96 eV for interstitial Bi (−) and 4.75 eV for Bi on O (−). Where a defect costs more at a greater charge, by these energies it never takes that charge with the Fermi level in the gap. For a lower form of interstitial Bi (−), interstitial Bi (3−), a lower form of Bi on O (−) and a lower form of Bi on O (3−) there is only a rough estimate from PBEsol, by which each would pin the Fermi level later. Around the Bi vacancy (5−), its 6 nearest O (at first 2.12 to 2.16 Å away) move about 0.25 Å outwards.", "The Bi vacancy (+), the O vacancy (4+), the O vacancy (3+), interstitial Bi (5+), interstitial Bi (4+), interstitial O (2+), interstitial O (+), Ba on Bi (+), Bi on Ba (3+), Bi on Ba (2+), Bi on O (5+), Bi on O (4+), O on Ba (2+), O on Ba (+), O on Bi (+), the Bi vacancy (−) and O on Bi (−) are left out, since each doesn't hold that charge here, and takes electrons from the valence band or from distant atoms. The O vacancy (5−) is left out, since it doesn't hold that charge here, and gives electrons to the conduction band or to distant atoms. Whether a defect holds a charge was tested only in PBEsol or r²SCAN, so a state that is left out might be held with the Fermi level between r²SCAN's band edge and HSE06's. Both limits lie beyond r²SCAN's own band edges, so such a state could pin the Fermi level sooner. A hole or an electron in a wide orbital that is made of a band's own states is taken to move with that band's edge from r²SCAN to HSE06. The formation energies above include that change, which is 0.61 eV for Bi on O (3−) and 0.31 eV for Bi on O (4−, spin 1/2).", "The remaining notes are on the crystal's structure and ground state.", "In r²SCAN, a gap as narrow as this crystal's is often half the real one, or less."]}, "run_times": {"this_property": ["Our DFT code, r²SCAN single point (28 atoms, 24 k-points): 12 s on 16 vCPUs (AMD EPYC).", "Our DFT code, HSE06 single point with band energies (28 atoms, 32 k-points, bands at 4 k-points): 8.2 min on 32 vCPUs (AMD EPYC).", "Our DFT code, r²SCAN single point with band energies (28 atoms, 50 k-points, bands at 4 k-points): 29 s on 16 vCPUs (AMD EPYC).", "Our DFT code, r²SCAN DFPT Γ-point phonons, permittivity and Born charges with their ground state (28 atoms, 50 k-points, 147-point k-mesh for the density and further k-points of its own for the field's response): 24 min on 16 vCPUs (AMD EPYC).", "pydefect, finite-size charge corrections, 251 runs: 2 to 4 s each on 4 vCPUs, summing to 11 min.", "Its runs, timed or not, include those on the perfect crystal, and any on an element, but not those behind its hull of competing phases."]}}